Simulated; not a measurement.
{"guest": "O", "face": "ScSi(010)", "about": "O in place of Sc, from the face inwards. That bears on whether it gathers at the face of a growing film of ScSi, or is buried in it. The face was cut from the crystal with a = 3.98, b = 9.87, c = 3.66 Å, with Sc outermost.", "method": "Plane-wave PAW DFT in VASP 6.6.1, with its usual datasets at 450 eV. rev-vdW-DF2 made the structures, from the proposals of the learned potential PET-MAD. RPBE, BEEF-vdW and r²SCAN+rVV10 are single points on those, with all lengths scaled to each one's own lattice. The face is an ideal one, in a small cell with no other defect, and energies are electronic unless they say otherwise. The slab is Sc24Si24, 12.5 Å thick with its lowest 16 atoms held, in a cell of 0.58 nm² by 26.1 Å. Its k-mesh is 3×3 for structures and 4×4 shifted for energies, which are extrapolated from a Gaussian smearing of 0.2 eV, and have a dipole correction. The slab's runs have no spin, and each state was tested for a magnet from one start in rev-vdW-DF2. Against rev-vdW-DF2's, lengths are +1.2% in RPBE, +0.1% in BEEF-vdW, +0.2% in r²SCAN+rVV10. The guest is counted from H2O less H2, in the gas, and the atom that it replaces from solid Sc, which needn't be in equilibrium with this compound.", "search": "One Sc atom was replaced in each of 3 of its planes. At each site, PET-MAD relaxed 32 starts up to 1.5 Å off the site, and DFT the lowest one or two that stayed within 2.4 Å of it and left the other atoms on theirs. Any structure in which whole planes of the film had slid was set aside, even if lower, since these values are for the unfaulted film. The guest may be lower between the atoms, on top of the face, or where a neighbour has filled the site, none of which is sought here, and nor is any barrier.", "known_errors": ["Our check against measurements, mostly quoted ones, had only lone atoms in pure metals, with no halogen and only two on a lattice site. It added the interstitials' zero-point energies. For the deepest H's energy against the enthalpy of solution in the bulk, in 14 cases (H), rev-vdW-DF2 was off by a mean 0.11 eV (24% of their mean size), and by 21% in the changes between them, which met our mark. The first figure is 42% in RPBE, 52% in BEEF-vdW and 23% in r²SCAN+rVV10. For the face's state against the deepest, beside the enthalpy of segregation, in 15 cases (C, S, Si and H), rev-vdW-DF2 was off by a mean 0.29 eV (23% of their mean size), and by 56% in the changes between them, which missed our mark. The first figure is 25% in RPBE, 25% in BEEF-vdW and 30% in r²SCAN+rVV10. Those on a lattice site were off by 0.70 eV (50%) and 0.75 eV (79%), against measurements that we had marked beforehand as weak.", "In random samples, the differences between a case's states and tops moved by a mean 0.01 eV (1% of their mean size) and at most 0.10 eV, in 174 cases, with two more k-points each way in rev-vdW-DF2. Lone atoms' formation energies then moved by a mean 0.01 eV (1% of their mean size) and at most 0.14 eV, in 171 cases. The Bader charges' grid wasn't tested.", "Our DFT code, a second code with its own datasets, differed on the energies between states and tops by a mean 0.02 eV (1% of their mean size) and at most 0.14 eV, in 122 cases, and in r²SCAN+rVV10 by a mean 0.02 eV (1% of their mean size) and at most 0.15 eV, in 122 cases. It didn't repeat the formation energies.", "On lattice sites, a larger slab moved those differences in rev-vdW-DF2 by a mean 0.11 eV (13% of their mean size) and at most 0.53 eV, in 18 cases, and the formation energies by a mean 0.09 eV (5% of their mean size) and at most 0.59 eV, in 20 cases.", "Between the atoms, a larger slab moved those differences in rev-vdW-DF2 by a mean 0.08 eV (4% of their mean size) and at most 0.37 eV, in 9 cases, and the formation energies by a mean 0.05 eV (4% of their mean size) and at most 0.20 eV, in 9 cases.", "With three times the starts, on the same potential, 1 of 119 states and 1 of 15 tops were new or over 0.05 eV lower."], "sites": [{"site_under_the_outermost_atoms_Å": 0.0, "the_guest_lies": "beside or over the vacancy, rather than in it", "formation_energy_eV": {"rev-vdW-DF2": 1.12, "RPBE": 1.42, "BEEF-vdW": 1.25, "r²SCAN+rVV10": 1.27, "range": "0.30 eV, 24% of their mean size", "signs": "agree"}, "energy_over_that_at_4.8_Å_eV": {"rev-vdW-DF2": -1.08, "RPBE": -1.11, "BEEF-vdW": -1.12, "r²SCAN+rVV10": -1.06, "range": "0.06 eV, 5% of their mean size", "signs": "agree"}, "in_rev-vdW-DF2": {"move_off_the_site_Å": 1.85, "height_over_the_clean_face's_outermost_atoms_Å": -0.27, "nearest_neighbours_Å": {"Si": [1.71], "Sc": [2.01, 2.24]}, "bader_charge_e": -1.47, "largest_move_of_a_film_atom_Å": 0.26, "it_and_its_neighbours_Å": "O 0.00 0.00 -0.27; Si 1.71 -0.02 -0.36; Sc -0.46 1.94 0.00; Sc -0.38 0.01 -2.48"}}, {"site_under_the_outermost_atoms_Å": 2.6, "the_guest_lies": "beside or over the vacancy, rather than in it", "formation_energy_eV": {"rev-vdW-DF2": 2.04, "RPBE": 2.35, "BEEF-vdW": 2.18, "r²SCAN+rVV10": 2.13, "range": "0.31 eV, 14% of their mean size", "signs": "agree"}, "energy_over_that_at_4.8_Å_eV": {"rev-vdW-DF2": -0.16, "RPBE": -0.18, "BEEF-vdW": -0.18, "r²SCAN+rVV10": -0.19, "range": "0.03 eV, 17% of their mean size", "signs": "agree"}, "in_rev-vdW-DF2": {"move_off_the_site_Å": 2.15, "height_over_the_clean_face's_outermost_atoms_Å": -3.3, "nearest_neighbours_Å": {"Si": [1.84], "Sc": [2.09, 2.13, 2.28]}, "bader_charge_e": -1.46, "largest_move_of_a_film_atom_Å": 0.31, "it_and_its_neighbours_Å": "O 0.00 0.00 -3.30; Si -0.14 -1.34 -2.04; Sc 1.96 0.34 -2.64; Sc -0.05 -1.51 -4.80; Sc -0.10 1.84 -4.64"}}, {"site_under_the_outermost_atoms_Å": 4.8, "the_guest_lies": "beside or over the vacancy, rather than in it", "formation_energy_eV": {"rev-vdW-DF2": 2.2, "RPBE": 2.53, "BEEF-vdW": 2.37, "r²SCAN+rVV10": 2.32, "range": "0.33 eV, 14% of their mean size", "signs": "agree"}, "in_rev-vdW-DF2": {"move_off_the_site_Å": 2.22, "height_over_the_clean_face's_outermost_atoms_Å": -4.07, "nearest_neighbours_Å": {"Si": [1.91], "Sc": [2.09, 2.11, 2.22]}, "bader_charge_e": -1.43, "largest_move_of_a_film_atom_Å": 0.41, "it_and_its_neighbours_Å": "O 0.00 0.00 -4.07; Si -0.17 -1.38 -5.37; Sc 1.94 0.32 -4.78; Sc -0.08 -1.53 -2.62; Sc -0.13 1.81 -2.78"}}], "doubts": ["Some of these results are doubtful; see the notes after them."], "notes_on_the_results": {"doubts": ["The state at 0.0 Å may be a magnet, as its test with spin gave no usable energy.", "The state at 0.0 Å isn't the lowest that was found. A structure with the guest over 2.4 Å from the site lies 0.86 eV lower, in rev-vdW-DF2 on the structures' mesh, and such structures weren't sought for themselves."]}, "run_times": ["rev-vdW-DF2 single points on a crystal at several volumes in VASP, 2 runs (2 to 4 atoms): 442 to 665 s each on 16 vCPUs (AMD EPYC).", "RPBE single points on a crystal at several volumes in VASP, 2 runs (2 to 4 atoms): 56 to 237 s each on 16 vCPUs (AMD EPYC).", "BEEF-vdW single points on a crystal at several volumes in VASP, 2 runs (2 to 4 atoms): 589 to 801 s each on 16 vCPUs (AMD EPYC, Intel Xeon).", "r²SCAN+rVV10 single points on a crystal at several volumes in VASP, 2 runs (2 to 4 atoms): 231 to 716 s each on 16 vCPUs (AMD EPYC, Intel Xeon).", "a search with the learned potential PET-MAD, 4 runs (48 atoms): 39 to 68 s each on 16 vCPUs (AMD EPYC, Intel Xeon).", "rev-vdW-DF2 relaxation of a slab in VASP, with the learned potential PET-MAD choosing the steps, 8 runs (48 atoms): 479 to 665 s each on 16 vCPUs (AMD EPYC, Intel Xeon).", "rev-vdW-DF2 single point on a slab in VASP, with Bader's charges by critic2, 4 runs (48 atoms): 404 to 569 s each on 16 vCPUs (AMD EPYC, Intel Xeon).", "RPBE, BEEF-vdW and r²SCAN+rVV10 single points on a slab in VASP, 4 runs (48 atoms): 854 to 3,104 s each on 16 vCPUs (AMD EPYC, Intel Xeon).", "rev-vdW-DF2 test for spin in VASP, 4 runs (48 atoms): 730 to 6,059 s each on 16 vCPUs (AMD EPYC, Intel Xeon).", "rev-vdW-DF2 relaxation of a molecule, and its single points in four functionals, in VASP, 2 runs (2 to 3 atoms): 132 to 209 s each on 16 vCPUs (AMD EPYC)."]}